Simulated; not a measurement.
{"material": "amorphous Hf₄₆Al₂₅Zr₁₇Si₁₂ oxide", "family": "amorphous high-κ oxides", "design": {"base": "Hf", "second": "Zr", "second_percent": 17, "third": "Si", "third_percent": 12, "fourth": "Al", "fourth_percent": 25, "nitrogen": 0}, "nominal_atomic_percent": {"Al": 8.7, "Hf": 16.0, "O": 65.22, "Si": 4.17, "Zr": 5.91}, "method": "The learned potential PET-MAD-S 1.6 cooled 6 melts of about 100 atoms (starting temperature 4000 to 4500 K) at 89 to 98 K/ps, with its pressure corrected to DFT's, to 45% of their starting temperature, and then to 300 K in a few ps. r²SCAN+rVV10 then relaxed each glass's atoms and volume at 0 K. Springs kept the hot anions from pairing. So fast a quench leaves more disorder than a real glass has, and the composition may really crystallise or unmix. VASP then calculated the cells in r²SCAN+rVV10 at one k-point, without spin. A cell counts as relaxed if no force is over 0.15 eV/Å. A learned potential proposes how the ions follow a strain or a field, and directions in which it slides are pinned. That can leave one cell's modulus a fifth too high. The moduli are Voigt's averages, an upper bound. Neighbours are counted within 1.32 times the cation's usual distance to its three nearest anions, and their means are over the cations. The mean bond length averages each kind of bond's median. The formation energy is from the elements' crystals and molecules, whose runs had their own cutoff and k-meshes, with no correction. The electrons' responses are plain r²SCAN's. The spectrum is of independent electrons on a finer mesh, with the empty bands raised by HSE06's shift. Tauc's line is fitted where α is 30,000 to 200,000 per cm, and no gap is given where it ends well below the cells' lowest transitions. The index is at 633 nm, from ε∞ in a finite field, with that spectrum's dispersion.", "check_against_measurements": {"summary": "Against measurements on dense films and bulk glasses of oxides and oxynitrides, this method's mean error, and its root-mean-square error in a change, were: density 1% low and 5% (45 cases); Young's modulus 18% low and 21% (29 cases); index 1% high and 3% (34 cases); dielectric constant κ 3% low and 37% (76 cases); Tauc gap 13% low and 23% (31 cases, and 1 with no value). Over amorphous materials of all sorts, they were 1% high and 2% for 50 bond lengths, and 1% high and 13% for 53 coordination numbers. No formation energy or thermal conductivity was compared.", "properties": {"density": {"bar": "met", "least_change_taken_as_resolved": "12%"}, "Young's modulus": {"bar": "missed, with an error in a change of 21% (23% among films), against a bar of 11% and 64% for predicting no change", "least_change_taken_as_resolved": "26%"}, "refractive index": {"bar": "missed, with an error in a change of 4.1% among films, against a bar of 3.5% and 19% for predicting no change", "least_change_taken_as_resolved": "7%"}, "dielectric constant κ": {"bar": "missed, with an error in a change of 37% (45% among films), against a bar of 15% and 90% for predicting no change", "least_change_taken_as_resolved": "57%"}, "Tauc gap": {"bar": "missed, with an error in a change of 23%, against a bar of 9% and 39% for predicting no change", "least_change_taken_as_resolved": "26%"}, "mean bond length": {"bar": "missed, with an error in a change of 2.7% among films, against a bar of 2% and 22% for predicting no change", "least_change_taken_as_resolved": "4%"}, "mean coordination number": {"bar": "missed, with an error in a change of 13% (15% among films), against a bar of 10% and 69% for predicting no change", "least_change_taken_as_resolved": "17%"}}}, "density_g_per_cm3": {"mean": 6.714, "standard_error": 0.084, "cells": 6}, "youngs_modulus_gpa": {"mean": 141.261, "standard_error": 4.429, "cells": 6}, "refractive_index": {"mean": 1.981, "standard_error": 0.011, "cells": 4}, "static_dielectric_constant": {"mean": 15.861, "standard_error": 0.652, "cells": 4}, "tauc_gap_ev": {"mean": 5.467, "standard_error": 0.045, "cells": 4}, "mean_coordination": {"mean": 5.684, "standard_error": 0.054, "cells": 6}, "mean_bond_length_angstrom": {"mean": 2.01, "standard_error": 0.005, "cells": 6}, "formation_energy_ev_per_atom": {"mean": -3.493, "standard_error": 0.007, "cells": 6}, "reuss_lower_bound_on_youngs_modulus_gpa": 123.892, "neighbours": {"Al": {"O": {"number": 4.673, "median_distance_angstrom": 1.816}}, "Hf": {"O": {"number": 6.427, "median_distance_angstrom": 2.107}}, "O": {"Al": {"number": 0.62, "median_distance_angstrom": 1.816}, "Hf": {"number": 1.574, "median_distance_angstrom": 2.107}, "Si": {"number": 0.258, "median_distance_angstrom": 1.631}, "Zr": {"number": 0.579, "median_distance_angstrom": 2.12}}, "Si": {"O": {"number": 4.04, "median_distance_angstrom": 1.631}}, "Zr": {"O": {"number": 6.306, "median_distance_angstrom": 2.12}}}, "spectrum": {"note": "Near and below the gap it includes the defect states that so fast a quench leaves.", "photon_energy_ev": [4.5, 5.0, 5.5, 6.0, 6.5, 7.0, 7.5, 8.0, 8.5], "epsilon_2": [0.0, 0.0, 0.046, 0.322, 1.076, 2.235, 3.308, 3.98, 4.277]}, "notes_on_the_results": {"remarks": ["HSE06's highest filled and lowest empty levels at Γ, which may be a defect's, lie 5.42, 5.33, 5.04, 5.43 eV apart in the cells. It puts the six levels on each side of the gap 1.16 eV further apart, on average, than r²SCAN does.", "Tauc's line is fitted to the cells' mean r²SCAN spectrum of independent electrons, raised by that much, where α is 30,000 to 200,000 cm⁻¹. α first reaches 10,000 cm⁻¹ at 5.70 eV and 100,000 cm⁻¹ at 6.35 eV.", "The cells' own indices are 1.968, 1.958, 2.006, 1.991, and those cells' mean density is 6.778 g/cm³."]}, "run_times": ["melt and quench on the learned potential PET-MAD-S 1.6 (with VASP's single points, to correct its pressure), 6 runs (98 to 103 atoms): 3,872 to 7,286 s each on 4 vCPUs (AMD EPYC, Intel Xeon).", "r²SCAN+rVV10 relaxation in VASP, 6 runs (98 to 103 atoms): 257 to 1,205 s each on 16 vCPUs (AMD EPYC, Intel Xeon).", "r²SCAN response to a field in VASP, 4 runs (98 to 103 atoms): 823 to 3,344 s each on 16 vCPUs (AMD EPYC, Intel Xeon).", "r²SCAN+rVV10 force constants in VASP, 4 runs (98 to 103 atoms): 461 to 720 s each on 16 vCPUs (AMD EPYC).", "r²SCAN+rVV10 elastic constants in VASP, 6 runs (98 to 103 atoms): 786 to 987 s each on 16 vCPUs (AMD EPYC, Intel Xeon).", "HSE06 levels in VASP, 4 runs (98 to 103 atoms): 192 to 274 s each on 16 vCPUs (AMD EPYC, Intel Xeon).", "r²SCAN optical spectrum in VASP, 4 runs (98 to 103 atoms): 410 to 1,017 s each on 16 vCPUs (AMD EPYC, Intel Xeon)."]}